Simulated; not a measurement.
{"material": "AlN with Zn on 16.7% of the cation sites and Ti on 16.7% of the cation sites, as a (0001) film at -3% biaxial strain", "series": ["AlN with 8 X on cation sites and 8 Ti on cation sites, in a cell of 48 formula units, as a film at -3% strain: the element X changes", "AlN with n Zn on cation sites and n Ti on cation sites, in a cell of 48 formula units, as a film at -3% strain: the number n changes", "AlN with 8 Zn on cation sites and 8 Ti on cation sites, in a cell of 48 formula units, as a film: the strain changes", "AlN with 8 Zn on cation sites and 8 X on cation sites, in a cell of 48 formula units, as a film at -3% strain: the element X changes"], "method": "Plane-wave PAW DFT in our DFT code, with static nuclei, in a neutral periodic cell of 48 formula units, Al32Zn8Ti8N48. Structures were searched with the learned potential PET-MAD, which also proposed the steps, and relaxed on r²SCAN+rVV10's forces at the k-point (¼, ¼, ¼). Values in r²SCAN, PBEsol and LDA are each relaxed again in that functional, on its own lattice, and HSE06's are single points on the r²SCAN+rVV10 structures. Energies, gaps and charges are taken on four k-points that include Γ, after a search for lower electronic states, which also tries spin in the main method, and in the others if the gap is narrow. A gap is between the last filled and the first empty level there, a defect's included. The smooth cutoff is centred at 570 eV, or 510 eV in HSE06. The film is a bulk cell with no surfaces, whose plane is held at this strain from the same composition's stress-free wurtzite phase (positive is tensile). Its height is free. The cations are in one fixed quasi-random arrangement. Coordinations are Hoppe's effective ones, with their weighted bond lengths. The dopants' and vacancies' sites aren't searched again in the reversed state, so it can differ in energy. Uniform reversal is a climbing elastic band on which the columns of atoms along c are held in step. The atoms are otherwise free. A barrier is its top over the starting state. That top wasn't tested for a second unstable direction, so a lower way may lie beside it. The polarisation is half the charge that a reversal moves along c, by Berry phases. Those phases, and the images' and the reversed state's energies, are at (¼, ¼, ¼). The steepest slope is the field along c at which the band's own path would run downhill throughout. Nothing is relaxed in a field, so it only estimates the intrinsic coercive field. Real films switch by nuclei and moving walls, at lower fields. The free path holds no atoms, and its barrier depends on the cell's size. It was searched with PET-MAD, on which its way between the saddles rests. The other methods have only the saddle that is highest in the main one.", "known_errors": ["The checks against measurements give mean differences, for r²SCAN+rVV10 unless another method is named. Our marks were set beforehand. A value's is in brackets, and changes between compositions or stresses have to be within 50% of their size, with 80% going the right way.", "The polarisation, against the remanent one of AlScN, AlBN, AlYN, AlGdN, GaScN and ZnMgO films: 7% off on 15 values (mark 10%); the changes are 37% off; 6 of 6 go the right way. This met our marks.", "The steepest slope of a uniform reversal's energy against its polarisation, in stress-free cells, against alloy films' coercive fields: 4.0 times as large on 9 values (mark 50%). This missed our marks. In clamped AlScN it's 6 times. Films switch by nuclei and moving walls.", "That slope's relative changes, against those of coercive fields: the changes are 39% off; 12 of 14 go the right way. This met our marks.", "Barriers have no measured values. Other dopants weren't checked, nor the effects of vacancies.", "VASP's r²SCAN+rVV10 differs by 1% on 6 barriers (of 228 meV per formula unit on average).", "In undoped crystals, on 24 barriers (of 409 meV per formula unit on average), the differences from the RPA are 3% for r²SCAN+rVV10, 4% for r²SCAN, 8% for PBEsol, 4% for LDA and 2% for HSE06.", "The free path is searched twice, the second time harder, and the lower sound one is kept. ", "Our DFT code warns that the Berry phases' mesh is coarse, but 2×2×4 k-points changed 7 polarisations by 0.2% at most.", "Another quasi-random arrangement of the dopants changed 12 uniform barriers by 4% on average, and 19 meV per formula unit at most."], "starting_state": {"r²SCAN+rVV10": {"a_A": 3.069, "c_A": 5.145, "c_over_a": 1.676, "mean_u": 0.3729, "least_and_most_buckling_of_a_column_A": [0.55, 0.73], "volume_per_cation_site_A3": 20.98, "by_element": {"Al": {"coordination": 3.9, "bond_A": 1.866, "bader_charge_e": 2.5}, "Zn": {"coordination": 3.9, "bond_A": 1.993, "bader_charge_e": 1.1}, "Ti": {"coordination": 3.9, "bond_A": 1.899, "bader_charge_e": 2.02}, "N": {"coordination": 3.9, "bond_A": 1.887, "bader_charge_e": -2.19}}, "mean_stress_in_the_plane_GPa": -12.8}, "gap_eV": {"r²SCAN+rVV10": 1.38, "HSE06": 2.27}}, "uniform_reversal": {"by the layered hexagonal structure": {"motion": "Each buckled layer flattens, and buckles the other way.", "barrier_meV_per_formula_unit": {"r²SCAN+rVV10": 565.2, "r²SCAN": 564.0, "PBEsol": 527.4, "LDA": 542.8, "HSE06": 564.6}, "polarisation_uC_per_cm2": {"r²SCAN+rVV10": 143.8, "r²SCAN": 143.3, "PBEsol": 143.5, "LDA": 146.0}, "steepest_slope_as_a_field_there_and_back_MV_per_cm": {"r²SCAN+rVV10": [45.3, 43.5], "r²SCAN": [45.4, 43.5], "PBEsol": [41.7, 40.2], "LDA": [43.2, 41.5]}, "reversed_state's_energy_meV_per_formula_unit": {"r²SCAN+rVV10": -2.1, "r²SCAN": -1.9, "PBEsol": -1.9, "LDA": -2.0}, "r²SCAN+rVV10": {"anions'_mean_travel_against_the_cations_A": 1.308, "effective_charge_of_an_anion_over_that_travel_e": -2.88, "images": {"charge_switched_uC_per_cm2": [0.0, 4.2, 15.3, 37.0, 69.2, 104.9, 141.2, 178.2, 214.3, 248.8, 271.6, 282.8, 287.6], "energy_meV_per_formula_unit": [0.0, 13.8, 68.1, 186.5, 368.9, 514.6, 565.4, 513.9, 371.8, 184.5, 66.1, 13.1, -2.1], "largest_force_left_eV_per_A": 0.06}}, "top": {"r²SCAN+rVV10": {"a_A": 3.069, "c_A": 4.766, "c_over_a": 1.553, "mean_u": 0.4987, "least_and_most_buckling_of_a_column_A": [0.0, 0.02], "volume_per_cation_site_A3": 19.43, "by_element": {"Al": {"coordination": 3.2, "bond_A": 1.773, "bader_charge_e": 2.52}, "Zn": {"coordination": 3.1, "bond_A": 1.857, "bader_charge_e": 1.11}, "Ti": {"coordination": 3.4, "bond_A": 1.839, "bader_charge_e": 2.02}, "N": {"coordination": 3.3, "bond_A": 1.798, "bader_charge_e": -2.2}}, "mean_stress_in_the_plane_GPa": -47.5}, "gap_eV": {"r²SCAN+rVV10": 1.1, "HSE06": 1.94}}}}, "lowest_free_path_found": {"search": "PET-MAD relaxed 10 paths, towards 1 reversed state. The one that was kept, by its r²SCAN+rVV10 top, began as the route by the layered hexagonal structure, taken by single columns. It has 25 high summits in PET-MAD, of which r²SCAN+rVV10 refined 1.", "barrier_meV_per_formula_unit": {"r²SCAN+rVV10": 89.6, "r²SCAN": 85.1, "PBEsol": 86.2, "HSE06": 84.1}, "r²SCAN+rVV10": {"barrier_eV_per_cell": 4.3, "barrier_over_the_lowest_uniform_one": 0.16, "columns_at_the_top": {"under a fifth of the way": 5, "on their way": 1, "over four fifths of the way": 18}}, "top": {"r²SCAN+rVV10": {"a_A": 3.069, "c_A": 5.244, "c_over_a": 1.709, "mean_u": 0.5722, "least_and_most_buckling_of_a_column_A": [-0.75, 0.76], "volume_per_cation_site_A3": 21.38, "by_element": {"Al": {"coordination": 3.9, "bond_A": 1.86, "bader_charge_e": 2.5}, "Zn": {"coordination": 3.8, "bond_A": 1.98, "bader_charge_e": 1.1}, "Ti": {"coordination": 3.9, "bond_A": 1.898, "bader_charge_e": 2.03}, "N": {"coordination": 3.8, "bond_A": 1.881, "bader_charge_e": -2.19}}, "mean_stress_in_the_plane_GPa": -13.4}, "gap_eV": {"r²SCAN+rVV10": 1.43, "HSE06": 2.31}}}, "changes": {"from": "AlN with Zn on 16.7% of the cation sites and Ti on 16.7% of the cation sites, as a (0001) film at 0% biaxial strain", "the barrier to uniform reversal by the layered hexagonal structure, in meV per formula unit": {"r²SCAN+rVV10": 237.0, "r²SCAN": 229.1, "PBEsol": 233.8, "LDA": 246.1, "HSE06": 232.7, "methods_agree_on_the_sign": "yes"}, "the barrier on the lowest free path found, in meV per formula unit": {"r²SCAN+rVV10": -1.5, "r²SCAN": -2.6, "PBEsol": -0.8, "HSE06": -4.0, "methods_agree_on_the_sign": "too close to tell among these, but there is no value in LDA"}, "the polarisation that reverses by the layered hexagonal structure, in μC/cm²": {"r²SCAN+rVV10": 15.0, "r²SCAN": 14.7, "PBEsol": 15.5, "LDA": 16.2, "methods_agree_on_the_sign": "yes"}}, "r²SCAN+rVV10_structure_at_the_top_by_the_layered_hexagonal_structure": {"cell_A": [[9.206, 0.0, 0.0], [0.0, 10.63, 0.0], [0.0, 0.0, 9.532]], "fractional_positions": {"Al": "0.9981 0.0091 0.9831; 0.1663 0.2508 0.9937; 0.9965 0.1648 0.2218; 0.9935 0.0012 0.4500; 0.1647 0.2494 0.4456; 0.0032 0.1651 0.7122; 0.1622 0.4143 0.7163; 0.9981 0.6761 0.2460; 0.1702 0.9208 0.1967; 0.9996 0.4989 0.4547; 0.9940 0.6653 0.6966; 0.1620 0.9260 0.7375; 0.3364 0.1623 0.2362; 0.4969 0.4070 0.2106; 0.4962 0.2476 0.4936; 0.3351 0.5012 0.9509; 0.5034 0.7433 0.9439; 0.4997 0.9224 0.1901; 0.5109 0.7522 0.4988; 0.5069 0.9198 0.7455; 0.8340 0.2480 0.9479; 0.6584 0.1638 0.2380; 0.6670 0.9945 0.4623; 0.8328 0.2469 0.4841; 0.6681 0.1591 0.6979; 0.8432 0.4146 0.7111; 0.6666 0.4926 0.9432; 0.8286 0.9196 0.1882; 0.6672 0.4987 0.4958; 0.8252 0.7577 0.4764; 0.6780 0.6672 0.7314; 0.8331 0.9197 0.7502", "Zn": "0.1700 0.4184 0.2191; 0.3360 0.0038 0.9556; 0.3415 0.9991 0.4801; 0.3204 0.1577 0.6980; 0.4998 0.4167 0.7253; 0.3332 0.6740 0.7168; 0.6626 0.0084 0.9758; 0.8303 0.7491 0.9615", "Ti": "0.0028 0.4988 0.9903; 0.1695 0.7493 0.9475; 0.1712 0.7609 0.4893; 0.4922 0.2475 0.9309; 0.3367 0.6699 0.2248; 0.3381 0.4985 0.4874; 0.8279 0.4094 0.2291; 0.6695 0.6652 0.2084", "N": "0.9997 0.9987 0.2073; 0.1637 0.2453 0.2188; 0.9974 0.1671 0.4553; 0.1612 0.4158 0.4803; 0.9963 0.0029 0.7245; 0.1578 0.2533 0.7189; 0.9985 0.1736 0.9776; 0.1722 0.4161 0.9540; 0.9951 0.5105 0.2158; 0.1614 0.7549 0.2183; 0.9958 0.6661 0.4690; 0.1587 0.9211 0.4647; 0.9998 0.5037 0.7275; 0.1549 0.7567 0.7174; 0.0041 0.6655 0.9718; 0.1569 0.9164 0.9678; 0.3332 0.9976 0.2142; 0.4998 0.2459 0.2133; 0.3331 0.1744 0.4456; 0.5073 0.4128 0.4565; 0.3354 0.9853 0.7199; 0.5018 0.2430 0.7121; 0.3306 0.1728 0.9881; 0.4981 0.4203 0.9775; 0.3421 0.5019 0.2325; 0.5071 0.7558 0.2140; 0.3441 0.6728 0.4503; 0.5082 0.9084 0.4635; 0.3262 0.5015 0.7024; 0.5131 0.7495 0.7283; 0.3394 0.6632 0.9901; 0.5027 0.9047 0.9701; 0.6663 0.9998 0.2310; 0.8269 0.2416 0.2215; 0.6653 0.1657 0.4761; 0.8335 0.4151 0.4610; 0.6706 0.9959 0.7054; 0.8343 0.2494 0.7093; 0.6668 0.1776 0.9577; 0.8305 0.4123 0.9784; 0.6612 0.4922 0.2191; 0.8339 0.7568 0.2352; 0.6677 0.6606 0.4618; 0.8355 0.9192 0.4648; 0.6799 0.5010 0.7189; 0.8350 0.7552 0.7024; 0.6630 0.6549 0.9768; 0.8380 0.9207 0.9716"}}, "notes_on_the_results": {"doubts": ["In LDA no saddle was found near the free path's top, so it has no value there."]}, "run_times": ["one route's r²SCAN+rVV10 relaxations and elastic bands in our DFT code, with starts and steps from PET-MAD (96 atoms): 1,037 s on 8 vCPUs (AMD EPYC 9755).", "a search for paths with PET-MAD, and its r²SCAN+rVV10 saddles in our DFT code, 2 runs (96 atoms): 2,816 to 4,886 s each on 16 vCPUs (AMD EPYC 9755, Intel Xeon 6975P-C).", "r²SCAN+rVV10 single points in our DFT code, with a search for lower electronic states and Bader charges (96 atoms): 673 s on 8 vCPUs (AMD EPYC 9755).", "the phases, bands and saddle relaxed again in r²SCAN, in our DFT code, with steps from PET-MAD (96 atoms): 492 s on 8 vCPUs (AMD EPYC 9755).", "r²SCAN single points in our DFT code, with a search for lower electronic states (96 atoms): 298 s on 8 vCPUs (AMD EPYC 9755).", "the phases, bands and saddle relaxed again in PBEsol, in our DFT code, with steps from PET-MAD (96 atoms): 628 s on 8 vCPUs (AMD EPYC 9755).", "PBEsol single points in our DFT code, with a search for lower electronic states (96 atoms): 79 s on 8 vCPUs (AMD EPYC 9755).", "the phases, bands and saddle relaxed again in LDA, in our DFT code, with steps from PET-MAD (96 atoms): 730 s on 8 vCPUs (AMD EPYC 9755).", "LDA single points in our DFT code, with a search for lower electronic states (96 atoms): 45 s on 8 vCPUs (AMD EPYC 9755).", "HSE06 single points in our DFT code, with a search for lower electronic states (96 atoms): 58 s on one H100.", "r²SCAN+rVV10 single points in our DFT code, with a search for lower electronic states and Berry phases (96 atoms): 566 s on 8 vCPUs (AMD EPYC 9755).", "r²SCAN single points in our DFT code, with a search for lower electronic states and Berry phases (96 atoms): 541 s on 8 vCPUs (AMD EPYC 9755).", "PBEsol single points in our DFT code, with a search for lower electronic states and Berry phases (96 atoms): 105 s on 8 vCPUs (AMD EPYC 9755).", "LDA single points in our DFT code, with a search for lower electronic states and Berry phases (96 atoms): 93 s on 8 vCPUs (AMD EPYC 9755)."]}